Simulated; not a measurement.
{"formula": "Zr3Co2RuGa3", "space_group": "P-62m", "property": "plasma frequency and Fermi velocity", "method": {"name": "r²SCAN", "program": "The DFT code and BoltzTraP2 26.3.1", "known_error": "In our tests on 28 metals, its plasma frequencies missed the measured ones by 13% in the median and were mostly too high, most of all in the magnets Fe and FeSn, at 1.7 and 2.6 times the measured."}, "notes": ["BoltzTraP2 interpolated the bands from 435 irreducible k-points. The sums over the Fermi surface are at 300 K, without spin–orbit coupling. The plasma frequency is Drude's, unscreened. All electrons are taken to have one mean free path λ, which isn't calculated. Correlations that make electrons heavier are left out.", "These are the figures of the magnetic order that is given, and can change much with that order.", "The remaining notes are on the crystal's structure and ground state.", "r²SCAN puts the magnetic metals Cr, Fe and Co too low in energy beside many of their compounds, so one that has been made can seem unstable, most of all where that element is among its competing phases.", "r²SCAN can give a metal moments that are too large, or that the real one lacks, and can choose the wrong order."], "structure": {"cell": {"a": 7.126, "c": 3.263}, "sites": [["Zr", "3f", 0.3951, 0, 0], ["Co", "2d", "1/3", "2/3", 0.5], ["Ru", "1a", 0, 0, 0], ["Ga", "3g", 0.7193, 0, 0.5]], "relaxed_in": "r²SCAN", "starting_structure": "a calculated one from the Open Quantum Materials Database"}, "values": {"plasma_frequency_eV": 2.56, "rms_fermi_velocity_1e5_m_per_s": 2.7, "resistivity_times_mean_free_path_1e-16_ohm_m2": 21.8, "lowest_plasma_frequency_eV": 2.26, "highest_plasma_frequency_eV": 2.69, "resistivity_times_mean_free_path_along_best_axis_1e-16_ohm_m2": 19.7, "resistivity_times_mean_free_path_along_worst_axis_1e-16_ohm_m2": 27.8}, "ground_state": {"method": "r²SCAN", "program": "dft", "energy_above_hull_meV_per_atom": 26, "magnetic_order": "antiferromagnetic"}, "notes_on_the_results": {"notes": ["The plasma frequency is 2.69 eV in the ab plane and 2.26 along c, with a root mean square of 2.56. On their own k-mesh, these sums have 0.55 states per eV and atom at the Fermi level.", "The resistivity times λ is 19.7 × 10⁻¹⁶ Ω m² in the ab plane and 27.8 along c, with a harmonic mean of 21.8."]}, "run_times": {"this_property": ["r²SCAN single point with band energies, 5 runs (9 atoms, 735 k-points, spin-polarised): from 22 s (bands at 165 k-points) to 44 s (bands at 320 k-points) on 16 vCPUs (AMD EPYC), summing to 2.8 min.", "BoltzTraP2, band interpolation and Boltzmann transport, 3 runs (9 atoms): from 6 s (10 bands, 72 irreducible k-points) to 7 s (12 bands, 435 irreducible k-points) on 4 vCPUs (AMD EPYC), summing to 20 s.", "Together these used 46 vCPU-minutes."]}}